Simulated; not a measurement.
{"formula": "BaMnSn2Se4", "space_group": "Cmcm", "property": "Bader charges", "method": {"name": "r²SCAN+rVV10, with Bader's analysis of the density", "program": "our DFT code", "known_error": "In our tests on over 100 crystals, our DFT code's and VASP's mean charges of an element differed by 0.01 e in the median, and by about 0.3 e at most, in perchlorates, where our DFT code's match a calculation with all the electrons."}, "notes": ["Sites are numbered by element in the order of the structure's list, and are given only where an element's atoms differ by 0.05 e or more.", "A Bader charge is not an oxidation state: in a salt it's usually smaller, and in an alloy it also counts how the atoms share the space.", "Our own script averages the atoms' charges, and gives any maximum of the density on a bond between two like atoms of a non-metal or metalloid to those atoms.", "The values leave out spin–orbit coupling.", "The remaining notes are on the crystal's structure and ground state.", "Without a U, the gap in r²SCAN+rVV10 of a compound with moments on an open d shell can be several times too narrow.", "r²SCAN+rVV10 can choose the wrong magnetic order, or give one to a crystal that really has none."], "structure": {"cell": {"a": 4.265, "b": 14.354, "c": 14.79}, "sites": [["Ba", "4c", 0, 0.1113, 0.25], ["Mn", "4c", 0, 0.841, 0.25], ["Sn", "8f", 0, 0.3702, 0.0488], ["Se", "4a", 0, 0, 0], ["Se", "4c", 0, 0.4362, 0.25], ["Se", "8f", 0, 0.2718, 0.6214]], "relaxed_in": "r²SCAN+rVV10", "starting_structure": "a calculated one from the Alexandria database"}, "values": {"mean_charges_e": {"Ba": 1.46, "Mn": 1.06, "Sn": 0.95, "Se": -1.1}, "charges_of_unlike_sites_e": {"Se1": -1.01, "Se2": -1.17, "Se3": -1.12}, "mean_basin_volumes_Å3": {"Ba": 28.1, "Mn": 14.2, "Sn": 23.8, "Se": 34.1}}, "ground_state": {"method": "r²SCAN+rVV10", "program": "our DFT code", "energy_above_hull_meV_per_atom": 85, "magnetic_order": "antiferromagnetic"}, "run_times": {"this_property": ["Our DFT code, r²SCAN+rVV10 single point with Bader charges (32 atoms, 48 k-points, spin-polarised): 1.8 min on 16 vCPUs (AMD EPYC)."]}}